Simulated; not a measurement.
{"formula": "MnAs3O9", "space_group": "C222_1", "property": "magnetic ground state among collinear orders", "method": {"name": "r²SCAN+U (U = 1.7 eV on Mn)", "program": "dft", "known_error": "On oxides and halides with a U in our tests, it told rightly whether a magnet has a net moment or is an antiferromagnet in 158 of 184, missed measured ordered moments by 0.3 μB on average, and gave an order to 10 of 11 that really have none. Its competing phases and elements may have used any of our builds. Put on one zero, their energies agreed within 0.13 meV per atom in nine of ten, but about one magnetic run in fifty ended in another state."}, "notes": ["The moments are spins alone, and a site's is that within a sphere whose radius is about 0.4 of its atom's shortest bond.", "In our tests on oxides, the gap in r²SCAN with a U missed measured ones by 0.5 eV on average, and was about as often too wide as too narrow."], "caution": "Some of these results are doubtful; see the notes after them.", "values": {"magnetic_order": "antiferromagnetic", "kind_of_order_is_decided_in_this_method": true, "net_moment_μB_per_formula_unit": 0.0, "site_moments_μB": {"Mn": [3.45, -3.45]}, "list_of_orders": [{"order": "the ground state's order (spins opposed in half of the Mn–Mn pairs at 4.95 Å, half at 6.20 Å, none at 6.67 Å and half at 6.83 Å)", "energy_meV_per_magnetic_atom": -2.2}, {"order": "spins opposed in all of the Mn–Mn pairs at 4.95 Å, all at 6.20 Å, none at 6.67 Å and all at 6.83 Å", "energy_meV_per_magnetic_atom": -0.8}, {"order": "parallel spins", "energy_meV_per_magnetic_atom": 0}, {"order": "spins opposed in half of the Mn–Mn pairs at 4.95 Å, half at 6.20 Å, half at 6.67 Å and half at 6.83 Å", "energy_meV_per_magnetic_atom": 2.6}]}, "structure": {"cell": {"a": 9.112, "b": 9.734, "c": 7.299}, "sites": [["Mn", "4a", 0.1833, 0, 0], ["As", "4a", 0.7452, 0, 0], ["As", "8c", 0.0162, 0.2967, 0.4642], ["O", "4b", 0, 0.3713, 0.25], ["O", "8c", 0.0205, 0.1306, 0.046], ["O", "8c", 0.1173, 0.3768, 0.9125], ["O", "8c", 0.1807, 0.3468, 0.5376], ["O", "8c", 0.1894, 0.0523, 0.6974]], "relaxed_in": "r²SCAN+U (U = 1.7 eV on Mn)", "starting_structure": "a calculated one from the Alexandria database"}, "ground_state": {"method": "r²SCAN+U", "program": "dft", "energy_above_hull_meV_per_atom": 121}, "notes_on_the_results": {"notes": ["By their coarse meshes of k-points, the list's energies can be several meV off.", "Spins are opposed in half of the Mn–Mn pairs at 4.95 Å and in half at 6.20 Å. The spins form (001) layers 3.6 Å apart, two up and two down.", "This is the lowest state found from ten collinear starts. The list's distances and energies, per Mn, are from rougher runs with fewer k-points, on the structure relaxed from parallel spins. With the full k-points, and relaxed only where that promised a gain, this state lies 2.2 meV per Mn below parallel spins. Relaxing this order promised next to no gain, so its structure is the one to which the parallel start relaxed. The list leaves out further states, from +4.1 up.", "The electrons with a U may settle in several states, and this is the lowest that a search found in this cell."]}}